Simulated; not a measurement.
{"formula": "Hf2Co2Ir", "space_group": "P4/mbm", "property": "orbital make-up of the electronic states", "method": {"name": "r²SCAN, with Löwdin's projections of the states", "program": "our DFT code", "known_error": "In our tests on 61 crystals, our DFT code and VASP agreed within 0.05 eV on a centre and 1 point on a share nine times in ten, but another choice of orbitals often changes a share by 10 to 60% of itself, and typically moves a centre by 0.1 eV, or by 0.3 for an early metal's d and 0.7 for a metal's p."}, "notes": ["Our DFT code projects the states on free atoms' orbitals, made orthogonal by Löwdin's method, and our own script averages over energy, so counts and shares are approximate.", "A shell's centre is the mean energy of the middle 80% of its filled states, over all its element's atoms, and its marks are the means around their 10% and 90% points. Its count includes its share of the bonds, so a formally empty shell has one too.", "Energies are from the Fermi level, and states are counted down to −12 eV, or −17 for Hf 5d. A shell may have gaps between its marks, so its centre is a mean and needn't be a level. Weight in a distant band can pull a mark far out, and the centre too.", "Densities of states are of both spins, and are converged to about 5%, except beside narrow peaks and in dips. Those at the Fermi level are averaged over about 0.1 eV, so beside a steep edge they take in its tail.", "The rest of the states lies in shells that aren't named, such as most elements' outer s, or in no orbital, as between the atoms. Most metals' empty p shells aren't projected on, so their neighbours' counts and shares take in part of that weight.", "These states are calculated without spin–orbit coupling, which would split Hf 5d and Ir 5d.", "The remaining notes are on the crystal's structure and ground state.", "r²SCAN puts the magnetic metals Cr, Fe and Co too low in energy beside many of their compounds, so one that has been made can seem unstable, most of all where that element is among its competing phases.", "r²SCAN can give a metal moments that are too large, or that the real one lacks, and can choose the wrong order."], "caution": "The crystal's structure or ground state is in some doubt; see the notes after the results.", "structure": {"cell": {"a": 6.84, "c": 3.232}, "sites": [["Hf", "4g", 0.1862, 0.6862, 0], ["Co", "4h", 0.3839, 0.8839, 0.5], ["Ir", "2b", 0, 0, 0.5]], "relaxed_in": "r²SCAN", "starting_structure": "a calculated one from the Alexandria database"}, "values": {"filled_shells": {"Hf 5d": {"electrons_per_atom": 3.1, "centre_eV": -2.74, "lower_mark_eV": -4.9, "upper_mark_eV": -0.6}, "Co 3d": {"electrons_per_atom": 7.9, "centre_eV": -2.08, "lower_mark_eV": -3.8, "upper_mark_eV": -0.7}, "Ir 5d": {"electrons_per_atom": 8.0, "centre_eV": -2.68, "lower_mark_eV": -4.4, "upper_mark_eV": -0.9}}, "states_at_the_fermi_level_per_eV_per_atom": 0.73, "mean_states_per_eV_per_atom_in_ranges_from_the_fermi_level": {"−1.5 to 0 eV": 1.28, "−0.3 to 0 eV": 0.76, "0 to 0.3 eV": 0.75, "0 to 1.5 eV": 0.62}, "shares_at_the_fermi_level_percent": {"Hf 5d": 40, "Co 3d": 31, "Ir 5d": 10, "the rest": 18}, "states_at_the_fermi_level_per_eV_per_atom_of_its_element": {"Hf 5d": 0.73, "Co 3d": 0.56, "Ir 5d": 0.38}}, "ground_state": {"method": "r²SCAN", "program": "our DFT code", "energy_above_hull_meV_per_atom": 173, "magnetic_order": "antiferromagnetic", "kind_of_order_is_decided_in_this_method": false}, "notes_on_the_results": {"notes": ["Within 1.5 eV of the Fermi level the density of states, per eV and atom and averaged over about 0.1 eV, is highest (1.80) at −0.95 eV. Within 1.5 eV of the Fermi level it is lowest (0.41) at +0.80 eV.", "The remaining notes are on the crystal's structure and ground state.", "The magnetic order is undecided, since the lowest states are too close to rank with confidence."]}, "run_times": {"this_property": ["Our DFT code, r²SCAN single point with density of states (10 atoms, 275 k-points, 2,000-point k-mesh for the density of states, spin-polarised): 2.5 min on 16 vCPUs (Intel Xeon)."]}}